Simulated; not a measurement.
{"formula": "Cu4TeS3", "space_group": "Pmn2_1", "property": "relaxed structure and formation energy", "method": {"name": "r²SCAN", "program": "dft", "known_error": "On compounds other than oxides and halides in our tests, it missed measured formation enthalpies by 0.06 eV per atom and volumes by 1.6% on average. Its competing phases and elements may have used any of our builds. Put on one zero, their energies agreed within 0.13 meV per atom in nine of ten, but about one magnetic run in fifty ended in another state."}, "notes": ["A learned potential took the relaxation's first steps, and DFT finished it. No distortion of lower symmetry was looked for, except any that an order of spins or orbitals brings, so the crystal may be unstable against one.", "The values with spin–orbit coupling rest on a further run, with no atom moved. All the others leave it out.", "The hull is built from a list of measured and predicted phases of these elements, in the same method. Most of those were relaxed by a learned potential and then loosely by DFT, which in a few left the potential's cell as it was.", "In our tests the cohesive energies of 22 transition metals missed by 0.4 eV per atom on average, and a compound carries its elements' errors in proportion.", "The states at the Fermi level are averaged over about 0.1 eV.", "A label such as Cu1 counts that element's sites, in the structure's order.", "The formation energy is relative to fcc Cu, trigonal Te and orthorhombic S₈.", "Our list of phases has no other structure of this formula, so none was compared."], "structure": {"cell": {"a": 7.416, "b": 6.344, "c": 6.414}, "sites": [["Cu", "2a", 0, 0.1634, 0], ["Cu", "2a", 0, 0.7925, 0.459], ["Cu", "4b", 0.2234, 0.6483, 0.9584], ["Te", "2a", 0, 0.1621, 0.6078], ["S", "2a", 0, 0.8269, 0.1129], ["S", "4b", 0.2495, 0.3307, 0.1105]], "relaxed_in": "r²SCAN", "before_relaxation": {"source": "a calculated one from the Alexandria database", "space_group": "Pmn2_1", "cell": {"a": 7.498, "b": 6.404, "c": 6.447}, "sites": [["Cu", "2a", 0, 0.1627, 0], ["Cu", "2a", 0, 0.7908, 0.4545], ["Cu", "4b", 0.2248, 0.6485, 0.9545], ["Te", "2a", 0, 0.1605, 0.6054], ["S", "2a", 0, 0.8256, 0.1082], ["S", "4b", 0.2497, 0.3311, 0.1065]]}}, "values": {"formation_energy_eV_per_atom": -0.206, "energy_above_hull_meV_per_atom": 36, "cohesive_energy_eV_per_atom": 3.54, "band_gap_eV": 0.0, "states_at_fermi_level_per_eV_per_atom": 0.69, "unenhanced_sommerfeld_coefficient_mJ_per_K2_per_mol_of_atoms": 1.62, "density_g_per_cm3": 5.26, "volume_Å3_per_atom": 18.86, "magnetic_order": "none", "formation_energy_with_spin_orbit_eV_per_atom": -0.21, "band_gap_with_spin_orbit_eV": 0.0, "states_at_fermi_level_with_spin_orbit_per_eV_per_atom": 0.68, "dimensions_of_bonding": 3, "is_polar": true, "nearest_neighbours_Å": {"Cu–S": 2.23, "Cu–Te": 2.52}, "neighbours": {"Cu1": "3 S at 2.25 Å and 1 Te at 2.52 Å [CuS₃Te tetrahedron]", "Cu2": "3 S (1 at 2.23 and 2 at 2.24 Å) and 1 Te at 2.53 Å [CuS₃Te, with angles of 99, 107, 112 and 118°]", "Cu3": "3 S (2 at 2.24 and 1 at 2.25 Å) and 1 Te at 2.56 Å [CuS₃Te, with angles of 101 to 119°]", "Te": "4 Cu (1 at 2.52, 1 at 2.53 and 2 at 2.56 Å)", "S1": "4 Cu (1 at 2.23, 2 at 2.24 and 1 at 2.25 Å)", "S2": "4 Cu (2 at 2.24 and 2 at 2.25 Å)"}, "shortest_distances_of_other_pairs_Å": {"Cu–Cu": 3.31}, "lowest_mixture_of_other_formulas": [{"formula": "CuS", "space_group": "R-3m", "share_of_atoms": 0.75, "formation_energy_eV_per_atom": -0.293, "structure_is_from": "our own calculations"}, {"formula": "CuTe", "space_group": "C2/m", "share_of_atoms": 0.25, "formation_energy_eV_per_atom": -0.091, "structure_is_from": "our own calculations"}], "energy_above_that_mixture_meV_per_atom": 36}, "notes_on_the_results": {"notes": ["Through its 1 Te and 3 S, each Cu shares corners with 12 Cu (Cu–S/Te–Cu 95 to 115°).", "The CuS in the mixture lies 8 meV per atom below a measured form, which is in space group P6_3/mmc (COD 9009723).", "The CuTe in the mixture lies 12 meV per atom below a measured form, which is in space group Pmmn (COD 1526237).", "The relaxed crystal is itself among the listed phases, one from Alexandria.", "No lower state came from starting with parallel or opposed spins."]}, "run_times": {"relaxation_and_ground_state": ["The learned potential PET-MAD, first guess at the structure, which DFT may not use (16 atoms): 14 s on 4 vCPUs (AMD EPYC).", "r²SCAN single point, 12 runs (16 atoms): from 37 s to 98 s (both of those: 120 k-points, spin-polarised, light settings) on 4 vCPUs, summing to 13 min.", "r²SCAN relaxation (16 atoms, 128 k-points, 5 steps): 47 s on 4 vCPUs (AMD EPYC).", "r²SCAN single point with band energies (16 atoms, 150 k-points, bands at 165 k-points): 77 s on 4 vCPUs (Intel Xeon 6975P-C).", "r²SCAN single point with density of states (16 atoms, 64 k-points, 512-point k-mesh for the density of states): 2.0 min on 4 vCPUs (Intel Xeon Platinum 8259CL).", "r²SCAN+SOC single point with density of states (16 atoms, 64 k-points, 512-point k-mesh for the density of states): 6 s on one H100 GPU.", "Together these used 68 vCPU-minutes and 6 s of an H100."]}}